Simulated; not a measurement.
{"formula": "K2NbCl6", "space_group": "P4/mnc", "property": "a calculation that gave no result", "of": {"calculation": "magnetocrystalline anisotropy", "settings": {"functional": "r2SCAN", "self-consistent": true}}, "method": {"name": "magnetocrystalline anisotropy, for the crystal as relaxed in r²SCAN+rVV10", "program": "dft"}, "notes": ["The remaining notes are on the crystal's structure and ground state.", "Without a U, the gap in r²SCAN+rVV10 of a compound with moments on an open d shell can be several times too narrow.", "r²SCAN+rVV10 can choose the wrong magnetic order, or give one to a crystal that really has none."], "caution": "The crystal's structure or ground state is in some doubt; see the notes after the results.", "structure": {"cell": {"a": 6.758, "c": 10.37}, "sites": [["K", "4d", 0, 0.5, 0.25], ["Nb", "2a", 0, 0, 0], ["Cl", "4e", 0, 0, 0.2363], ["Cl", "8h", 0.1974, 0.2962, 0]], "relaxed_in": "r²SCAN+rVV10", "starting_structure": "a calculated one from the Materials Project"}, "ground_state": {"method": "r²SCAN+rVV10", "program": "dft", "energy_above_hull_meV_per_atom": 0, "magnetic_order": "ferromagnetic", "kind_of_order_is_decided_in_this_method": false}, "notes_on_the_results": {"notes": ["The anisotropy is not settled, since in a self-consistent run the spins cant by 62°, so that the order is no longer collinear. The finest k-mesh has 32 points, with a smearing of 0.05 eV.", "The remaining notes are on the crystal's structure and ground state.", "The magnetic order is undecided, since the lowest states are too close to rank with confidence.", "A distortion to a lower symmetry strains the crystal by up to 0.5% and shifts atoms by up to 0.01 Å, which is averaged out in the structure that is given."]}, "run_times": {"this_calculation": ["r²SCAN single point with force-theorem magnetic anisotropy, stopped by an error (18 atoms, 32 k-points, spin-polarised): 58 s on 16 vCPUs (AMD EPYC).", "r²SCAN single point (18 atoms, 32 k-points, spin-polarised): 68 s on 4 vCPUs (AMD EPYC).", "pymatgen, Ewald sums of magnetic dipoles: 2 s on 4 vCPUs (AMD EPYC).", "r²SCAN+SOC single point, 5 runs (18 atoms, 32 k-points): 2.0 to 64 min each on 16 vCPUs (AMD EPYC), summing to 84 min.", "Together these used 23 vCPU-hours."]}}